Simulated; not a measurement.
{"property": "binding of a point defect to a dislocation", "host": "AlSb", "host_structure": "zinc-blende", "dislocation": "90° Shockley partial", "burgers_vector": "1/6⟨112⟩, 2.52 Å long", "line": "⟨110⟩", "glide_plane": "{111}", "core": "Al core", "form": "glide set, with the double-period reconstruction", "defect": "P in place of Sb", "series": ["Substitutes for Sb, and its vacancy, at the 90° Shockley partial (Al core; double period) in AlSb, by defect", "P in place of Sb at the dislocations of AlSb, by dislocation"], "definition": "The defect's energy in the perfect crystal less that at its best place found at the core, each over the same cell without it, so that a positive value means attraction. The defect is defined by the atoms added and removed, and may take any shape. The main value has the Fermi level at the middle of each method's own gap, and on each side the charge that HSE06 makes stable there, among those found. The cores' own bands keep their filling.", "cell": "A periodic cell of 576 atoms, 17.5 Å long along the line, has two straight dislocations of opposite sign, joined by a ribbon of intrinsic stacking fault. Each lies 21 Å from the nearest other, and the cell was strained to cancel its mean stress, except along the line. The two cores are chemically unlike, and can carry opposite charges, which shifts each one's electrostatic potential. One dislocation takes the defect.", "method": "Plane-wave PAW DFT in our DFT code, at 0 K, with no vibrations or spin–orbit coupling. Every run has a cutoff of 330 eV (the middle of its fade, and below the program's default for many elements), with our DFT code's larger frozen core for Sb, and Gaussian smearing of 0.01 eV. r²SCAN relaxed the structures, at its own lattice. The values in HSE06 and a dielectric-dependent r²SCAN hybrid (9.7% exact exchange, which is 1/ε∞ in r²SCAN) are single points on those. Each supercell's energy follows our DFT code's search for lower electronic states, magnetic ones included. The reference is a perfect supercell of 576 atoms with the same length along the line. Forces are under 0.02 eV/Å, at the k-point (¼, ¼, ¼). Charged cells have Kumagai and Oba's correction, with r²SCAN's static permittivity (a mean of 11.6), and the two cells are aligned by the potential at the atoms farthest from the cores. A charge counts only where our own test finds its carriers bound to the defect, and not spread through the cell or along a core. A carrier that only a hybrid's own relaxation would trap is missed.", "search": "At the core the learned potential PET-MAD made 64 relaxations, from unlike sites and from random leaps. At each charge of the main search another learned potential relaxed 44 starts. DFT relaxed 23 structures: the lowest of those and some sites picked for their strain or bonding, and at other charges its own lowest and some with a bond opened. The perfect crystal was searched likewise, with 3 in DFT.", "known_errors": "This kind of calculation missed its small check against measurements. In Si, r²SCAN binds neutral O 44% and neutral B 90% more strongly than measured, and neutral Au 53% more weakly, though measurements average over sites. A weaker check of sites, mostly against images of nitride alloys, passed with 9 of 10: in eight cases in GaN, AlN and diamond (four from one experiment) r²SCAN puts the solute on the observed side of the core, as its size alone would, and in GaN it picks the dislocation that gathers more Al, but not the one that gathers more Mg. Binding energies in other hosts, and the charge levels, are unchecked. In 15 repeats, a cell with 1.8 times the atoms changed r²SCAN's binding by 0.025 eV (3%) on average, and by up to 0.08 eV (20%) for a charged dopant in GaAs. In 5, a longer line changed it by 0.016 eV (1%) on average. In 29 random cases, two searches from different seeds, one twice as wide and neither with exchanges of atoms, gave main values within 0.05 eV in 25. For a vacancy and an interstitial in SiC they differed by 0.6 and 0.7 eV (19 and 66%). In 6 cases the energy at some charge differed by over 0.1 eV, so the other charges and the levels are less sure. On 67 bindings in 14 semiconductors, r²SCAN in VASP differed by 0.024 eV (2%) on average, and at most by 0.18 eV (43%), for Cu in InP. That leaves out five in which VASP ended in another spin state, and those in which it gave no value. In 58 tests of r²SCAN, PBEsol and RPBE on small cells, these settings gave forces within 0.5% of those at 600 eV with the default cores.", "charge": {"at_the_core": 0, "in_the_perfect_crystal": 0}, "binding_energy_eV": {"r²SCAN": 0.29, "HSE06": 0.29, "dielectric-dependent r²SCAN hybrid": 0.3}, "by_charge": {"+3": {"r²SCAN at the core": "4 Al at 2.39–2.44 Å, 1.0 μB, but not stable while the clean core is neutral, so the core itself may hold these carriers", "r²SCAN in the perfect crystal": "not calculated"}, "+2": {"r²SCAN at the core": "4 Al at 2.39–2.44 Å, 0.0 μB, but not stable while the clean core is neutral, so the core itself may hold these carriers", "r²SCAN in the perfect crystal": "leaves holes in a band"}, "+1": {"r²SCAN at the core": "4 Al at 2.40–2.44 Å, 1.0 μB, but not stable while the clean core is neutral, so the core itself may hold these carriers", "r²SCAN in the perfect crystal": "not calculated"}, "0": {"r²SCAN at the core": "4 Al at 2.39–2.43 Å, 0.0 μB", "r²SCAN in the perfect crystal": "4 Al at 2.45 Å, 0.0 μB", "binding_eV": {"r²SCAN": 0.29, "HSE06": 0.29}}, "−2": {"r²SCAN at the core": "changes the other dislocation's bonds, probably by passing carriers to it", "r²SCAN in the perfect crystal": "leaves electrons in a band"}}, "charge_levels": {"about": "Transitions between the charges that count, in eV above the perfect crystal's valence edge, so with no shallow, hydrogen-like ones. HSE06 has only the charges that r²SCAN makes stable, or nearly so, in or near its gap, at the core or in the crystal. The core's are given only within the window in which the clean core stays neutral, as judged by the clean array's bands and by opening a bond to trap two carriers.", "r²SCAN": {"crystal's_gap": 1.52, "in_the_perfect_crystal": "none found", "window": [0.31, 0.85], "at_the_core": "none found", "binding_eV_with_the_Fermi_level_at_the_window's_ends": [0.29, 0.29]}, "HSE06": {"crystal's_gap": 1.79, "in_the_perfect_crystal": "none found", "window": [0.37, 1.15], "at_the_core": "none found", "binding_eV_with_the_Fermi_level_at_the_window's_ends": [0.31, 0.29]}}, "by_place": {"about": "r²SCAN's binding at each unlike place that it relaxed, with the charge 0 there and in the perfect crystal.", "columns": ["x from the core's middle (Å)", "y", "the clean site's volume (% over the crystal's)", "nearest atoms", "binding (eV)"], "rows": [[3.6, 3.0, -3.3, "4 Al at 2.39–2.43 Å", 0.29], [-3.7, 3.0, -2.5, "4 Al at 2.40–2.45 Å", 0.28], [4.6, -0.8, -2.9, "4 Al at 2.41–2.45 Å", 0.18], [12.5, 10.0, 0.1, "4 Al at 2.45 Å", 0.0, "between the dislocations"], [0.8, -0.7, 2.0, "4 Al at 2.42–2.52 Å", -0.04], [-2.5, -4.2, 7.0, "4 Al at 2.48–2.60 Å", -0.52]]}, "structures_in_r²SCAN": {"about": "Of the main states. Atoms are given in Å from the guest, with z along the line, and at the core y normal to {111}. The crystal's nearest neighbours are 2.68 Å apart. A Löwdin charge depends on its basis, and suits only a comparison of the two places.", "clean_core": {"period_ang": 8.74, "in_8.74_ang_of_line": {"rings_of_3_4_5_or_7_atoms": {"5": 4, "7": 8}, "atoms_without_their_four_usual_neighbours": {"Al bonded to 1 Al and 3 Sb": 4}}, "shortest_and_longest_bonds_ang": {"Al–Sb": [2.62, 2.8], "Al–Al": [2.6, 2.6]}, "least_and_greatest_bond_angle_deg": [91, 136]}, "at_the_core": {"ang_from_the_core's_middle": 4.7, "side": "the extra half-plane's (compressed)", "clean_site's_Voronoi_volume_percent_over_the_crystal's": -3.3, "clean_site's_neighbours": {"Al": 4}, "nearest_atoms": "4 Al at 2.39–2.43 Å", "ang_off_its_site": 0.03, "host_atoms_that_moved_over_0.3_bonds": 0, "Lowdin_charge_e": -0.32, "moment_added_to_the_cell_muB": 0.0, "atoms": ["P 0.00 0.00 0.00", "Al 2.27 0.73 0.00", "Al -1.13 0.81 1.97", "Al -1.11 0.68 -2.04", "Al -0.48 -2.37 0.29", "Al -2.85 -2.56 1.37", "Sb 0.60 -3.59 -1.96", "Sb -3.63 -0.07 2.03", "Sb -1.16 3.37 -2.18", "Sb 3.58 -0.16 -2.15", "Sb 3.61 -0.16 2.14", "Sb -1.14 3.46 2.15", "Sb 2.55 3.39 0.00", "Sb -0.07 -0.16 4.25", "Sb -3.64 -0.13 -2.27", "Sb -0.07 -0.16 -4.36", "Sb 0.91 -3.67 2.19", "Al 3.21 -2.82 -2.13"]}, "in_the_perfect_crystal": {"nearest_atoms": "4 Al at 2.45 Å", "ang_off_its_site": 0.0, "host_atoms_that_moved_over_0.3_bonds": 0, "Lowdin_charge_e": -0.32, "moment_added_to_the_cell_muB": 0.0, "relaxation_volume_from_the_cell's_pressure_ang3": -21.3, "atoms": ["P 0.00 0.00 0.00", "Al 0.00 -2.45 0.00", "Al 2.31 0.82 0.00", "Al -1.15 0.81 -2.00", "Al -1.15 0.81 2.00", "Sb -1.24 3.51 -2.15", "Sb -1.24 3.51 2.15", "Sb -3.72 0.00 2.15", "Sb 3.72 0.00 2.15", "Sb 2.48 3.51 0.00", "Sb -3.72 0.00 -2.15", "Sb 1.24 -3.51 2.15", "Sb 3.72 0.00 -2.15", "Sb 1.24 -3.51 -2.15", "Sb -2.48 -3.51 0.00", "Sb 0.00 0.00 -4.31", "Sb 0.00 0.00 4.31"]}}, "run_times": ["r²SCAN relaxation of the host alone in the dipole's cell, with a search for lower electronic states, in our DFT code (576 atoms): 659 s on 32 vCPUs (AMD EPYC).", "a search of a defect's sites and shapes, with the learned potential PET-MAD, 2 runs (576 atoms): 138 to 189 s each on 16 vCPUs (AMD EPYC).", "r²SCAN relaxation of the defect in the dipole's cell, with a search for lower electronic states, in our DFT code, 23 runs (576 atoms): 35 to 198 s each on one H100.", "relaxations with a learned potential, and not DFT, 8 runs (576 atoms): 2 to 12 s each on one shared H100.", "HSE06 single point of the defect in the dipole's cell, with a search for lower electronic states, in our DFT code, 4 runs (576 atoms): 64 to 74 s each on one H100.", "HSE06 single point of the host alone in the dipole's cell, with a search for lower electronic states, in our DFT code (576 atoms): 63 s on one H100.", "r²SCAN relaxation of carriers that the clean core traps, in the dipole's cell, with a search for lower electronic states, in our DFT code, 2 runs (576 atoms): 35 to 84 s each on one H100.", "HSE06 single point of carriers that the clean core traps, in the dipole's cell, with a search for lower electronic states, in our DFT code (576 atoms): 69 s on one H100.", "dielectric-dependent r²SCAN hybrid single point of the defect in the dipole's cell, with a search for lower electronic states, in our DFT code (576 atoms): 92 s on one H100.", "dielectric-dependent r²SCAN hybrid single point of the host alone in the dipole's cell, with a search for lower electronic states, in our DFT code (576 atoms): 90 s on one H100.", "r²SCAN relaxation of the host alone in the perfect supercell, with a search for lower electronic states, in our DFT code (576 atoms): 31 s on one H100.", "r²SCAN relaxation of the defect in the perfect supercell, with a search for lower electronic states, in our DFT code, 3 runs (576 atoms): 33 to 47 s each on one H100.", "HSE06 single point of the defect in the perfect supercell, with a search for lower electronic states, in our DFT code (576 atoms): 64 s on one H100.", "HSE06 single point of the host alone in the perfect supercell, with a search for lower electronic states, in our DFT code (576 atoms): 67 s on one H100.", "dielectric-dependent r²SCAN hybrid single point of the defect in the perfect supercell, with a search for lower electronic states, in our DFT code (576 atoms): 94 s on one H100.", "dielectric-dependent r²SCAN hybrid single point of the host alone in the perfect supercell, with a search for lower electronic states, in our DFT code (576 atoms): 93 s on one H100."]}